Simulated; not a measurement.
{"formula": "HgCdS2", "space_group": "Pna2_1", "property": "point defect", "of": {"defect": "Co on Cd's site"}, "method": {"name": "HSE06 supercell at one k-point, with the atoms held where r²SCAN+rVV10 left them after a search in PBEsol, and corrected for its size", "program": "VASP 6.6.1, with our DFT code for the band gap and the permittivities, and pydefect 0.10.1 for the correction", "known_error": "Twelve levels of V to Ni in five semiconductors, none an oxide or halide, lay 0.2 eV too near the valence band on average and up to 0.75."}, "notes": ["Charges from +3 to −3 were calculated, in a supercell of 48 atoms whose images lie 9.9 Å apart. There, at one mean-value k-point, away from Γ, VASP relaxed 37 defect structures with PBEsol, and then, with r²SCAN+rVV10, the best at each charge that the defect held. A relaxation stops, often at its first step in the second functional, once it is predicted to gain under 4 meV more in the first or 8 meV in the second, and that gain is counted. One that runs out of steps may have up to 50 meV left. The size correction (after Kumagai and Oba) uses a static permittivity of 12.5 to 13.8 by axis.", "Where Co has a partly filled d or f shell, its levels are less sure, since its structures and spins come from semilocal functionals, and a hybrid too can misplace such a shell.", "Only the nearest neighbours are listed, so longer bonds may be left out.", "The remaining notes are on the crystal's structure and ground state.", "Without spin–orbit coupling, a narrow gap in r²SCAN+rVV10 of a compound of Sb, Te, Hg or Tl can be too wide as well as too narrow."], "structure": {"cell": {"a": 7.2, "b": 8.304, "c": 6.777}, "sites": [["Hg", "4a", 0.0834, 0.1245, 0], ["Cd", "4a", 0.0838, 0.6245, 0.0002], ["S", "4a", 0.0821, 0.6237, 0.6261], ["S", "4a", 0.0844, 0.1269, 0.6224]], "relaxed_in": "r²SCAN+rVV10", "starting_structure": "a calculated one from the Alexandria database"}, "values": {"host_band_gap_eV": 1.32, "stable_charges": [0], "transition_levels": []}, "ground_state": {"method": "r²SCAN+rVV10", "program": "our DFT code", "energy_above_hull_meV_per_atom": 25, "magnetic_order": "none"}, "notes_on_the_results": {"notes": ["VASP then ran HSE06 on three of the defect's structures and on the perfect cell, with the atoms held. Those are the states that were stable in r²SCAN or might become so, with any other spin that lay lowest in PBEsol but that neither of the two could hold, and the hybrid hasn't tested any other charge. The valence-band top is the perfect cell's highest level, moved by r²SCAN's step from its k-point to the true top, and the gap of 1.3 eV is HSE06's by our DFT code. These values leave out spin–orbit coupling, which narrows the ground state's gap by 0.03 eV.", "The defect is neutral at every Fermi level, with no level found in the gap. No positive state was found to be stable in the gap (though the crossing (+1/0) lies only 0.40 eV inside the valence band). No negative state was found to be stable in the gap.", "Counting from the valence-band top, the study from r²SCAN+rVV10's energies, in the same gap, has (+1/0) at 0.13 eV.", "At a charge of 0, with three unpaired electrons and 92% of the atoms' spin on one Co, it has 4 S at 2.30 Å, where Cd had 4 S at 2.53 Å.", "In HSE06 some of the charge is in a band at a charge of +2, so that state is left out."]}, "run_times": {"this_property": ["Our DFT code, r²SCAN single point, 2 runs (16 atoms): 27 s (36 k-points) and 38 s (96 k-points) on 4 vCPUs (AMD EPYC).", "Our DFT code, r²SCAN single point with band energies (16 atoms, 72 k-points, bands at 93 k-points): 34 s on 16 vCPUs (AMD EPYC).", "Our DFT code, r²SCAN single point with band energies (16 atoms, 72 k-points, bands at 4 k-points): 43 s on 4 vCPUs (AMD EPYC).", "Our DFT code, HSE06 single point (16 atoms, 54 k-points): 2.0 min on 32 vCPUs (AMD EPYC).", "Our DFT code, r²SCAN single point with band energies (16 atoms, 54 k-points, bands at 4 k-points): 18 s on 4 vCPUs (AMD EPYC).", "Our DFT code, r²SCAN DFPT Γ-point phonons, permittivity and Born charges with their ground state (16 atoms, 96 k-points, further k-points of its own for the field's response): 5.4 min on 16 vCPUs (AMD EPYC).", "pydefect, finite-size charge corrections, 45 runs: 2 to 4 s each on 4 vCPUs, summing to 2.1 min.", "Its runs, timed or not, include those on the perfect crystal, and the semilocal search for the defect's structures."]}}